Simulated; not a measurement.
{"subject": "Segregation of Re to the coincidence interface of Cu(111) with Ti-terminated TiN(111)", "series": ["Guests at the coincidence interface of Cu(111) with Ti-terminated TiN(111), in which the guest changes", "Re at the interfaces of Cu (fcc), in which the other material or the faces that meet changes"], "method": "Plane-wave PAW r²SCAN, at a cutoff of 510 eV, with no spin–orbit coupling, zero-point energy or entropy. The periodic cell has 147 sites and one guest for every 0.66 nm² of the interface, 8.8 Å from its images. Its size is fixed, and its second interface, whose atoms are held, is 14.7 Å away across the Cu. The learned potential PET-MAD proposed forms at the interface from 19 starts. r²SCAN relaxed 6 of those forms, mostly the likeliest to be lowest. The perfect crystal, in a cell of 108 sites, was searched likewise. The starts had the guest both on sites and in holes, and an atom that it replaces goes to the perfect crystal. A guest beside a vacancy wasn't tried, and a large one may lie lower there. Nor was it tried on the sites of the TiN or inside that, where it may lie lower. Relaxations ran to 0.015 eV/Å, looser than the program's default, on 6 k-points with a Gaussian smearing of 0.25 eV. Each energy is a single point on 35 k-points, at a smearing of 0.15 eV, with a search for lower electronic states, extrapolated to no smearing. In those the program solves a few k-points and interpolates to the rest, which isn't its default, and the search's trials take a coarser mesh. The other cells' meshes are about as dense. The other methods are such single points on r²SCAN's lowest structures, scaled to their own volume of Cu: PBEsol (480 eV, lengths × 0.9964) and RPBE (480 eV, lengths × 1.0269). Neighbours are an element's atoms up to 1.25 times as far as its nearest. A segregation energy is a form's energy less that of the guest's lowest form in the perfect crystal, so a negative one means that the interface binds it. Whether the guest would dissolve or precipitate isn't tested.", "known_errors": "In our tests on 6 cases at interfaces, twice the area moved the lowest segregation energy by 0.04 eV on average (8% of the mean size, and at most 0.11 eV), and the change in the work of separation by 0.07 eV on average (8% of the mean size, and at most 0.18 eV). Harder searches on other potentials found a form over 0.05 eV lower, in the bulk or at the interface, in none of 20 random cases, and on the faces in 4 of 20. None of those tests had a compound wire or SiO2. ", "lab_check": "Too few measurements could be compared to pass or fail our segregation energies at interfaces. Against the only one, a loosely measured enthalpy at Al's interface with Al₂O₃, r²SCAN bound the guest too weakly, by 57% of the measured size.", "clean_interface": {"method": "r²SCAN", "surface_cells_of_wire_and_partner": [4, 3], "angle_between_their_shortest_lattice_vectors_deg": 30.0, "wire_strain_percent": 0, "partner_principal_strains_percent": [-2.4, -2.4], "wire_thickness_A": 14.7, "partner_thickness_A": 9.6, "wire_atoms_in_a_full_layer": 12, "wire_atoms_added_at_the_interface": 0, "wires_outer_layers": [{"atoms": 12, "spacing_from_the_partners_first_layer_A": 2.27}], "pairs_across_the_interface": {"Cu-N": {"shortest_A": 3.52}, "Cu-Ti": {"shortest_A": 2.5, "within_3.5_A": {"pairs_per_nm2": 54.2, "mean_A": 2.87}}}, "work_of_separation_J_m2": 3.65, "work_of_parting_one_layer_within_the_wire_J_m2": 3.0, "found_by": "learned potentials' searches over translations and the number of the wire's atoms, with the lowest forms relaxed in r²SCAN. The orientation and termination were chosen, and the interface was kept sharp."}, "in_the_perfect_crystal": [{"form": "in place of Cu", "r²SCAN": {"site_without_the_guest": {"neighbours": "12 Cu at a mean 2.53 Å", "Voronoi_volume_A3": 11.4}, "guest_to_neighbours_A": {"Cu": [2.56, 2.56, 2.56, 2.56, 2.56, 2.56, 2.56, 2.56, 2.56, 2.56, 2.56, 2.56]}, "guest_Voronoi_volume_A3": 11.8, "largest_move_of_the_host_A": 0.03, "guest_Bader_charge_e": 0.0}}], "at_the_interface": [{"form": "in place of Cu, 1.2 Å from the plane (the roomiest site)", "such_places_per_nm2": 13.55, "r²SCAN": {"site_without_the_guest": {"neighbours": "9 Cu at a mean 2.54 Å and 2 Ti at a mean 2.81 Å", "Voronoi_volume_A3": 12.5}, "guest_to_neighbours_A": {"Ti": [2.41, 2.99, 3.01], "Cu": [2.48, 2.58, 2.58, 2.59, 2.59, 2.6, 2.64, 2.65, 2.68]}, "guest_Voronoi_volume_A3": 12.9, "largest_move_of_the_host_A": 0.08, "guest_Bader_charge_e": -0.61, "segregation_energy_eV": -1.17}}, {"form": "in place of Cu, 1.1 Å from the plane", "such_places_per_nm2": 4.52, "r²SCAN": {"site_without_the_guest": {"neighbours": "9 Cu at a mean 2.55 Å and 3 Ti at a mean 2.75 Å", "Voronoi_volume_A3": 12.3}, "guest_to_neighbours_A": {"Cu": [2.49, 2.5, 2.5, 2.67, 2.67, 2.67, 2.71, 2.71, 2.71], "Ti": [2.62, 2.63, 2.63]}, "guest_Voronoi_volume_A3": 12.6, "largest_move_of_the_host_A": 0.1, "guest_Bader_charge_e": -0.82, "segregation_energy_eV": -1.09}}, {"form": "in place of Cu, 3.2 Å from the plane (the tightest site)", "such_places_per_nm2": 4.52, "r²SCAN": {"site_without_the_guest": {"neighbours": "12 Cu at a mean 2.53 Å", "Voronoi_volume_A3": 11.4}, "guest_to_neighbours_A": {"Cu": [2.54, 2.54, 2.54, 2.56, 2.56, 2.56, 2.56, 2.57, 2.57, 2.57, 2.58, 2.58]}, "guest_Voronoi_volume_A3": 11.8, "largest_move_of_the_host_A": 0.05, "guest_Bader_charge_e": 0.0, "segregation_energy_eV": -0.2}}, {"form": "in place of Cu, 3.2 Å from the plane", "such_places_per_nm2": 13.55, "r²SCAN": {"site_without_the_guest": {"neighbours": "12 Cu at a mean 2.54 Å", "Voronoi_volume_A3": 11.5}, "guest_to_neighbours_A": {"Cu": [2.54, 2.54, 2.54, 2.55, 2.55, 2.55, 2.56, 2.56, 2.56, 2.58, 2.59, 2.6]}, "guest_Voronoi_volume_A3": 11.9, "largest_move_of_the_host_A": 0.18, "guest_Bader_charge_e": 0.0, "segregation_energy_eV": -0.04}}, {"form": "near a site of Cu, whose atom it has pushed into a hole, 1.0 Å from the plane", "such_places_per_nm2": 13.55, "r²SCAN": {"site_without_the_guest": {"neighbours": "9 Cu at a mean 2.54 Å and 2 Ti at a mean 2.81 Å", "Voronoi_volume_A3": 12.5}, "guest_off_that_site_A": 0.94, "guest_to_neighbours_A": {"Cu": [2.42, 2.45, 2.45, 2.47, 2.52, 2.53, 2.7, 2.82], "Ti": [2.53, 2.58, 3.12]}, "guest_Voronoi_volume_A3": 12.4, "largest_move_of_the_host_but_for_the_pushed_atom_A": 1.01, "guest_Bader_charge_e": -0.63, "segregation_energy_eV": 0.31}}, {"form": "near a site of Cu, whose atom it has pushed into a hole, 1.0 Å from the plane", "such_places_per_nm2": 13.55, "r²SCAN": {"site_without_the_guest": {"neighbours": "9 Cu at a mean 2.54 Å and 2 Ti at a mean 2.81 Å", "Voronoi_volume_A3": 12.5}, "guest_off_that_site_A": 0.95, "guest_to_neighbours_A": {"Cu": [2.41, 2.41, 2.44, 2.48, 2.54, 2.57, 2.68, 2.82], "Ti": [2.5, 2.64]}, "guest_Voronoi_volume_A3": 12.5, "largest_move_of_the_host_but_for_the_pushed_atom_A": 0.92, "guest_Bader_charge_e": -0.62, "segregation_energy_eV": 0.32}}], "lowest_form": {"segregation_energy_eV": {"r²SCAN": -1.17, "PBEsol": -1.05, "RPBE": -1.06}, "agreement": "The methods agree on the sign. In r²SCAN, PBEsol and RPBE the interface binds the guest. They span 0.12 eV, or 10% of the largest."}, "structure": {"about": "The lowest form at the interface, relaxed in r²SCAN, in Å, from the guest outwards. The interface is normal to z.", "cell": [[7.585, 4.379, 0.0], [-7.585, 4.379, 0.0], [0.0, 0.0, 24.258]], "atoms": "Re 0.00 0.00 0.00; Ti -0.98 0.01 2.20; Cu 2.48 0.02 -0.05; Cu 1.11 -2.33 -0.14; Cu -1.47 -2.12 -0.14; Cu -1.48 2.12 -0.13; Cu 1.12 2.33 -0.15; Cu 1.17 0.76 -2.19; Cu -2.64 0.01 -0.01; Cu -0.12 -1.48 -2.20; Cu -1.38 0.71 -2.19; Ti 1.55 -1.39 2.14; Ti 1.56 1.42 2.15; N 0.72 0.01 3.38; Cu 2.38 -1.45 -2.20; Cu -0.15 2.92 -2.19; Cu -2.67 -1.44 -2.20; Ti -0.93 -2.92 2.16; Ti -0.93 2.95 2.16; N -1.80 -1.47 3.34; N -1.80 1.50 3.34; Cu 3.60 -2.08 -0.12; Cu 3.62 2.11 -0.13; Ti -3.48 -1.43 2.17; Ti -3.47 1.45 2.18; Cu 3.69 0.71 -2.20; Cu 2.42 2.93 -2.22; Cu 1.16 -3.69 -2.20; N 0.73 -2.89 3.31; Cu 1.14 -0.72 -4.25; N 0.73 2.92 3.32; Cu -0.12 1.46 -4.25; Cu -3.89 0.76 -2.19; Cu -1.38 -0.73 -4.25; Ti 4.07 0.01 2.17; Ti -0.12 -1.46 4.56; Ti -0.12 1.49 4.56; N 3.26 -1.45 3.32; N 3.26 1.48 3.32; Cu -5.04 0.00 -0.12; Cu 5.05 0.00 -0.13; Cu 2.42 1.46 -4.26; Ti 2.43 0.01 4.56; Cu -0.11 -2.92 -4.26; Cu -2.64 1.47 -4.26; Ti -2.65 0.01 4.56; N -4.34 0.01 3.33; Cu 4.93 -1.45 -2.21; Cu 3.67 -0.73 -4.26; Cu 2.41 -2.92 -4.25; Cu 1.14 3.64 -4.26; Cu -3.91 -0.72 -4.26; Ti 2.41 -2.90 4.54; N -0.96 0.01 5.82; Ti 2.41 2.93 4.54; N 1.57 -1.45 5.82; N 1.57 1.47 5.82; Cu -0.12 0.01 -6.32; Ti -6.04 0.01 2.17; N -0.96 -2.91 5.82; N -0.96 2.94 5.82; Cu 6.22 0.74 -2.20; N 5.78 0.01 3.31; Cu 4.94 1.47 -4.26; Cu 2.41 0.01 -6.32; Cu 1.15 -2.18 -6.32; Cu 1.15 2.19 -6.32; Cu -1.38 -2.18 -6.32; Cu -1.38 2.20 -6.32; Cu -2.64 0.01 -6.32; Ti 4.94 -1.44 4.55; Ti 4.94 1.47 4.54; N -3.49 -1.45 5.82; N -3.49 1.48 5.82; N 4.09 0.01 5.82; Ti 0.72 0.01 7.09; Ti -1.80 -1.45 7.09; Cu 7.46 0.00 -0.03; Ti -1.80 1.48 7.09; Cu 6.20 -0.72 -4.26; Cu 3.67 -2.19 -6.32; Cu 3.67 2.20 -6.32; Ti 0.73 -2.90 7.09; Ti 0.73 2.93 7.09; Ti 3.25 -1.45 7.09; Ti 3.25 1.48 7.09; Cu 4.94 0.01 -6.32; Cu -5.18 0.01 -6.32; Ti -4.34 0.01 7.09; N -6.02 0.01 5.82; N -0.12 -1.44 8.33; N -0.12 1.47 8.33; Cu 1.14 0.73 -8.38; Cu -0.12 -1.45 -8.39; Cu -1.39 0.74 -8.38; N 2.41 0.02 8.28; N -2.65 0.02 8.28; Ti 7.47 0.01 4.54; Cu 2.41 -1.45 -8.38; Cu -0.11 2.93 -8.38; Cu -2.64 -1.45 -8.38; Ti 5.77 0.01 7.09; N 2.41 -2.90 8.33; N 2.41 2.93 8.33; Cu 3.67 0.74 -8.38; Cu 2.41 2.93 -8.39; Cu 1.14 -3.64 -8.38; Cu -3.92 0.73 -8.38; Ti -0.99 0.02 9.47; Ti 1.58 -1.42 9.47; Ti 1.58 1.45 9.47; Cu 7.46 0.01 -6.33; N 4.94 -1.44 8.33; N 4.94 1.47 8.33; Cu 4.94 -1.45 -8.38; Ti -0.95 -2.93 9.47; Ti -0.95 2.96 9.47; Ti -3.48 -1.42 9.47; Ti -3.48 1.45 9.47; Ti 4.06 0.02 9.47; Cu 6.20 0.74 -8.38; Cu 1.17 -0.74 -10.44; Cu -0.12 1.47 -10.44; Cu -1.37 -0.69 -10.44; Cu 2.38 1.46 -10.44; Cu -0.15 -2.92 -10.44; Cu -2.68 1.46 -10.44; Cu 3.68 -0.69 -10.44; Cu 2.41 -2.91 -10.44; Cu 1.15 3.69 -10.44; N 7.47 0.02 8.28; Cu -3.89 -0.74 -10.44; Ti -6.05 0.02 9.47; Cu 4.94 1.47 -10.44; Cu 0.02 0.02 11.75; Cu 2.41 0.02 11.68; Cu -2.65 0.02 11.68; Cu -1.45 -2.06 11.75; Cu 1.08 -2.29 11.75; Cu -1.45 2.09 11.75; Cu 1.07 2.32 11.75; Cu 6.22 -0.74 -10.44; Cu 3.60 -2.06 11.75; Cu 3.61 2.09 11.75; Cu -5.04 0.02 11.75; Cu 5.07 0.02 11.75; Cu 7.47 0.02 11.68"}, "run_times": ["relaxations with the learned potential PET-MAD, which propose the guest's sites, 2 runs (108 to 147 atoms): 167 to 237 s each on 16 vCPUs (AMD EPYC, Intel Xeon).", "r²SCAN relaxation, 7 runs (108 to 147 atoms): 95 to 1,512 s each on 8 vCPUs (AMD EPYC, AMD EPYC 9755, Intel Xeon).", "r²SCAN relaxation, in which at least one calculation stopped for want of memory: 543 s on 8 vCPUs (AMD EPYC).", "r²SCAN relaxation, 6 runs (109 to 148 atoms): 370 to 1,048 s each on 16 vCPUs (AMD EPYC, AMD EPYC 9755, Intel Xeon).", "r²SCAN single point, with a search for lower electronic states, in the DFT code, 2 runs (108 to 147 atoms): 36 to 63 s each on one H200.", "r²SCAN single point, with a search for lower electronic states, in the DFT code, 7 runs (108 to 148 atoms): 36 to 55 s each on one H100.", "PBEsol stresses of the perfect crystal, for its lattice, in the DFT code (1 atoms): 4 s on 16 vCPUs (AMD EPYC).", "PBEsol single point, with a search for lower electronic states, in the DFT code (108 atoms): 1,014 s on 16 vCPUs (Intel Xeon).", "PBEsol single point, with a search for lower electronic states, in the DFT code, 2 runs (108 to 147 atoms): 22 to 27 s each on one H200.", "RPBE stresses of the perfect crystal, for its lattice, in the DFT code (1 atoms): 5 s on 16 vCPUs (AMD EPYC).", "RPBE single point, with a search for lower electronic states, in the DFT code (108 atoms): 647 s on 16 vCPUs (Intel Xeon).", "RPBE single point, with a search for lower electronic states, in the DFT code, 2 runs (108 to 147 atoms): 30 to 31 s each on one H100.", "r²SCAN relaxation, in which at least one calculation stopped for want of memory: 509 s on 16 vCPUs (AMD EPYC).", "r²SCAN relaxation (147 atoms): 20 s on one H100.", "PBEsol single point, with a search for lower electronic states, in the DFT code (147 atoms): 36 s on one H100.", "RPBE single point, with a search for lower electronic states, in the DFT code (147 atoms): 28 s on one H200."]}